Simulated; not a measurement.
{"formula": "CaYIrGe2", "space_group": "C2/m", "property": "optical response and colour of a metal", "method": {"name": "r²SCAN", "program": "dft", "known_error": "In our tests on 21 metals, its reflectance near 633 nm missed the measured one by 4 percentage points in the median, but by 19 to 28 in copper, TiN and AuAl₂, and in an earlier test by 38 in VN."}, "notes": ["The spectrum is that of independent particles, without local fields or spin–orbit coupling. The free electrons' damping isn't calculated, but taken as 0.1 eV. The transitions between bands are smeared by 0.1 eV, and their lifetimes, which would smooth peaks and dips, are left out.", "A reflectance is a flat surface's at normal incidence, and the colour is that of its mirror reflection in daylight. They and ε are means over polarisations. The film is free-standing and has that mean ε, and the sunlight is AM1.5G. The sphere is far smaller than the wavelength, and a value for a range is a mean over photon energy.", "The lowest plasmon is taken as the first energy at which ε₁ rises through zero with an ε₂ under 2, or under 5 if that zero is sharp. The strongest peak of energy loss can lie far higher. Over 8 eV ε₁ often grazes zero, so the plasmon can be many eV wide, and another zero could have counted. Its energy hasn't been tested against measurement."], "values": {"unscreened_plasma_energy_of_free_electrons_eV": 3.07, "least_unscreened_plasma_energy_over_polarisations_eV": 1.37, "polarisation_of_plasmon_and_onset": "in the direction in which the crystal conducts best", "lowest_plasmon_eV": 15.46, "interband_onset_eV": null, "reflectance_percent": {"450 nm": 44, "550 nm": 43, "633 nm": 43, "650 nm": 44}, "permittivity_at_633_nm": {"ε1": 5.8, "ε2": 14}, "interband_ε2": {"0.5 eV": 36, "0.75 eV": 25, "1 eV": 17, "1.25 eV": 12, "1.5 eV": 13, "2 eV": 14, "3 eV": 13, "5 eV": 8.6}, "colour_CIELAB": {"L*": 71, "a*": 0, "b*": -2, "C*": 2}, "sunlight_absorbed_by_an_opaque_piece_percent": 53, "daylight_through_a_10_nm_film_percent": 31, "width_of_hyperbolic_range_eV": 0.0, "absorption_of_a_small_sphere_in_water_um2_per_um3": {"400 to 700 nm": 14, "700 to 1350 nm": 6.9}, "mean_interband_ε2_from_800_to_2500_nm": 19}, "structure": {"cell": {"a": 10.611, "b": 4.318, "c": 10.388, "beta": 117.37}, "sites": [["Ca", "4i", 0.1882, 0, 0.1089], ["Y", "4i", 0.0077, 0, 0.329], ["Ir", "4i", 0.2697, 0, 0.6526], ["Ge", "4i", 0.3471, 0, 0.4427], ["Ge", "4i", 0.4904, 0, 0.1225]], "relaxed_in": "r²SCAN", "starting_structure": "a calculated one from the Open Quantum Materials Database"}, "ground_state": {"method": "r²SCAN", "program": "dft", "energy_above_hull_meV_per_atom": 18, "magnetic_order": "none"}, "notes_on_the_results": {"notes": ["The free electrons' plasma energy is 3.07 eV (4.5 along b, 2.5 at 7° from a and 1.4 nearly perpendicular to the ab plane). The plasmon is given for light polarised in the direction in which the crystal conducts best. That polarisation's ε₁ first rises through zero at 1.42 eV, but with an ε₂ of 13 that is too damped to count as a plasmon. The lowest zero that is sharp, or has little loss, is the plasmon at 15.46 eV.", "Up to 8 eV, the mean ε₂ of the transitions between bands has a local peak of 16 at 1.8 eV. For light polarised in the direction in which the crystal conducts best, the ε₂ of the transitions between bands is already over 1 at 0.3 eV, the lowest energy that is looked at, so no onset is given. A clear window, in which it stays under 1 just above the plasmon, is looked for only where the plasmon lies under 5 eV.", "At 633 nm, by axis, ε is 2.0 + 9.7i along b, 6.1 + 17i at 28° from c and 9.3 + 16i at 56° from a. Depending on the polarisation, the reflectance runs from 38 to 50%, a contrast of 11 points by the unrounded values.", "Between 0.5 and 5 eV, a small sphere of it in water absorbs with its most prominent peak at 1.28 eV, where its cross-section for each volume is 8.3 μm² per μm³ and ε is −3.5 + 11i for the polarisation that absorbs most. By 5 eV that cross-section has risen further, to 51. The sphere's plasmon needs ε₁ near −3.5 and a small ε₂.", "From 2.97 eV to 4.37 eV, ε₁ is negative for one polarisation and positive for another, and that is the widest of several such stretches. But to count as hyperbolic it has to be larger in size than ε₂ in both, and no such range is 0.05 eV wide. Within that stretch it comes nearest at 3.36 eV, where ε is −1.7 + 12i at 4° from c and 1.6 + 10i nearly perpendicular to the bc plane."]}, "run_times": {"this_property": ["r²SCAN single point with independent-particle optics (10 atoms, 300 k-points, 158 bands, k·p interpolation between the k-points): 60 s on 16 vCPUs (AMD EPYC)."]}}